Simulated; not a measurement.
{"formula": "Y2ZrS5", "space_group": "Cmcm", "property": "Bader charges", "method": {"name": "r²SCAN+rVV10, with Bader's analysis of the density", "program": "our DFT code", "known_error": "In our tests on over 100 crystals, our DFT code's and VASP's mean charges of an element differed by 0.01 e in the median, and by about 0.3 e at most, in perchlorates, where our DFT code's match a calculation with all the electrons."}, "notes": ["Sites are numbered by element in the order of the structure's list, and are given only where an element's atoms differ by 0.05 e or more.", "A Bader charge is not an oxidation state: in a salt it's usually smaller, and in an alloy it also counts how the atoms share the space.", "Our own script averages the atoms' charges, and gives any maximum of the density on a bond between two like atoms of a non-metal or metalloid to those atoms.", "The remaining notes are on the crystal's structure and ground state.", "The gap in r²SCAN+rVV10 is typically 20 to 30% too narrow, by our tests."], "caution": "The crystal's structure or ground state is in some doubt; see the notes after the results.", "values": {"mean_charges_e": {"Y": 2.04, "Zr": 2.23, "S": -1.26}, "charges_of_unlike_sites_e": {"S1": -1.29, "S2": -1.2, "S3": -1.31}, "mean_basin_volumes_Å3": {"Y": 14.6, "Zr": 13.0, "S": 33.3}}, "structure": {"cell": {"a": 5.204, "b": 12.984, "c": 12.7}, "sites": [["Y", "8f", 0, 0.1458, 0.0612], ["Zr", "4c", 0, 0.8064, 0.25], ["S", "4c", 0, 0.262, 0.25], ["S", "8f", 0, 0.0493, 0.6235], ["S", "8f", 0, 0.3115, 0.5814]], "relaxed_in": "r²SCAN+rVV10", "starting_structure": "a calculated one from the Alexandria database"}, "ground_state": {"method": "r²SCAN+rVV10", "program": "our DFT code", "energy_above_hull_meV_per_atom": 120, "magnetic_order": "none"}, "notes_on_the_results": {"notes": ["The basins leave out 3% of the cell, where the density is under 0.001 electrons per bohr³.", "The remaining notes are on the crystal's structure and ground state.", "The crystal lies 120 meV per atom above another structure of this formula, one from the Materials Project in space group Pnma."]}, "run_times": {"this_property": ["Our DFT code, r²SCAN+rVV10 single point with Bader charges (16 atoms, 80 k-points): 33 s on 4 vCPUs (AMD EPYC)."]}}